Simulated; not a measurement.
{"formula": "FeTe2O5Cl", "space_group": "P2_1/c", "property": "relaxed structure and formation energy", "method": {"name": "r²SCAN+U+rVV10 (U = 2.5 eV on Fe)", "program": "our DFT code", "known_error": "On oxides and halides with a U in our tests, it missed measured formation enthalpies by 0.03 eV per atom and volumes by 2% on average. Its competing phases and elements may have used any of our builds. Put on one zero, their energies agreed within 0.13 meV per atom in nine of ten, but about one magnetic run in fifty ended in another state."}, "notes": ["A learned potential took the relaxation's first steps, and DFT finished it. No distortion of lower symmetry was looked for, except any that an order of spins or orbitals brings, so the crystal may be unstable against one.", "The values with spin–orbit coupling rest on a further run, with no atom moved and the spins started along c. All the others leave it out. In our tests on six compounds, our DFT code and VASP differed by 0.01 eV per atom on average in the coupling's effect on the formation energy.", "The hull is built from a list of measured and predicted phases of these elements, in the same method. Most of those were relaxed by a learned potential and then loosely by DFT, which in a few left the potential's cell as it was.", "The energies of the metals with a U, and of O₂, F₂ and Cl₂, each have a shift that is fitted to measured formation enthalpies.", "A label such as Fe1 counts that element's sites, in the structure's order.", "The formation energy is relative to Fe's fitted energy, trigonal Te, Cl₂'s fitted energy and O₂'s fitted energy.", "Our list of phases has no other structure of this formula, so none was compared.", "Its gap is called direct or indirect in the zone of the magnetic cell, which is twice as large as the crystal's primitive cell and folds its bands.", "In our tests on oxides, the gap in r²SCAN with a U missed measured ones by 0.5 eV on average, and was about as often too wide as too narrow.", "r²SCAN+U+rVV10 can choose the wrong magnetic order, or give one to a crystal that really has none."], "values": {"formation_energy_eV_per_atom": -1.266, "energy_above_hull_meV_per_atom": 5, "band_gap_eV": 2.43, "gap_is_direct": true, "least_direct_gap_eV": 2.43, "density_g_per_cm3": 4.93, "volume_Å3_per_atom": 15.98, "magnetic_order": "antiferromagnetic", "kind_of_order_is_decided_in_this_method": true, "net_moment_μB_per_formula_unit": 0.0, "formation_energy_with_spin_orbit_eV_per_atom": -1.253, "band_gap_with_spin_orbit_eV": 2.41, "dimensions_of_bonding": 3, "is_polar": false, "nearest_neighbours_Å": {"Te–O": 1.85, "Fe–O": 1.91, "Te–Cl": 2.4}, "neighbours": {"Fe1": "6 O at 1.92 to 2.10 Å [FeO₆ octahedron, angles 79 to 111°]", "Fe2": "6 O (5 at 1.91 to 2.03 and 1 at 2.36 Å) [FeO₆ octahedron, uneven bonds, angles 74 to 105°]", "Te1": "3 O (1 at 1.86, 1 at 1.88 and 1 at 1.96 Å) [TeO₃ trigonal pyramid]", "Te2": "4 O (3 at 1.91 to 1.95 and 1 at 2.42 Å) [TeO₃ trigonal pyramid]", "Te3": "3 O (1 at 1.88, 1 at 1.90 and 1 at 1.96 Å) and 1 Cl at 2.98 Å [TeO₃ trigonal pyramid]", "Te4": "2 O at 1.85 and 1.89 Å (96° apart) and 3 Cl (1 at 2.40, 1 at 3.13 and 1 at 3.15 Å) [TeO₂Cl trigonal pyramid]", "Cl1": "3 Te (1 at 2.98, 1 at 3.13 and 1 at 3.15 Å)", "Cl2": "1 Te at 2.40 Å", "O1, O6, O7 and O9": "1 Te at 1.86 to 1.90 Å and 1 Fe at 1.91 to 2.03 Å (Te–O–Fe 124 to 133°)", "O2": "1 Te at 1.96 Å and 3 Fe (1 at 2.03, 1 at 2.10 and 1 at 2.36 Å)", "O3 and O5": "1 Te at 1.91 to 1.93 Å and 2 Fe at 1.99 to 2.07 Å", "O4": "2 Te at 1.88 and 2.42 Å and 1 Fe at 1.94 Å", "O8": "2 Te at 1.95 and 1.96 Å (128° apart)", "O10": "1 Te at 1.85 Å"}, "shortest_distances_of_other_pairs_Å": {"Fe–Fe": 3.14}, "lowest_mixture_of_other_formulas": [{"formula": "Te6O11Cl2", "space_group": "Cmcm", "share_of_atoms": 0.672, "formation_energy_eV_per_atom": -1.125, "structure_is_from": "the Materials Project"}, {"formula": "Fe2O3", "space_group": "R-3c", "share_of_atoms": 0.177, "formation_energy_eV_per_atom": -1.715, "structure_is_from": "the Materials Project"}, {"formula": "Fe2TeO6", "space_group": "P4_2/mnm", "share_of_atoms": 0.091, "formation_energy_eV_per_atom": -1.518, "structure_is_from": "the Materials Project"}, {"formula": "FeCl2", "space_group": "C2/m", "share_of_atoms": 0.061, "formation_energy_eV_per_atom": -1.217, "structure_is_from": "the Materials Project"}], "energy_above_that_mixture_meV_per_atom": 5}, "measured": ["Measured at 291 K: a = 13.153 Å, b = 6.595 Å, c = 14.145 Å and β = 108.77° (Becker et al., Journal of the American Chemical Society, 2006; COD 4101396). The relaxed volume is 1.0% smaller. In the measured cell, the relaxed fractional coordinates put every atom within 0.06 Å of its measured place.", "The measured magnetic order is antiferromagnetic, in an elliptical, amplitude-modulated cycloid, at 6 K, by neutron diffraction, on a single crystal (Pregelj et al., arXiv:1310.2373, 2013).", "The measured ordered moment of its Fe atoms is about 4 μB, the largest amplitude in an elliptical, modulated cycloid, at 6 K, by neutron diffraction, on a single crystal (Pregelj et al., arXiv:1310.2373, 2013).", "The measured Néel temperature is 12.5 K, by specific heat, on a single crystal (Pregelj et al., arXiv:1310.2373, 2013).", "A real order can be non-collinear, or repeat over a longer distance than any of the few arrangements that are calculated.", "An ordered moment that is measured by neutrons includes the orbital part, and in an antiferromagnet is lowered by zero-point fluctuations of the spins, while a calculated one is the spin within a sphere.", "Measured: volume 16.14 Å³/atom (291 K, diffraction)."], "structure": {"cell": {"a": 13.141, "b": 6.591, "c": 14.041, "beta": 108.93}, "sites": [["Fe", "4e", 0.0653, 0.2063, 0.1452], ["Fe", "4e", 0.12, 0.5007, 0.9768], ["Te", "4e", 0.1109, 0.6923, 0.2174], ["Te", "4e", 0.203, 0.5156, 0.5235], ["Te", "4e", 0.2912, 0.2044, 0.3637], ["Te", "4e", 0.3693, 0.0299, 0.6486], ["Cl", "4e", 0.3858, 0.6389, 0.7819], ["Cl", "4e", 0.4325, 0.7054, 0.05], ["O", "4e", 0.0168, 0.2522, 0.2582], ["O", "4e", 0.0386, 0.5124, 0.1042], ["O", "4e", 0.0922, 0.6991, 0.4465], ["O", "4e", 0.1013, 0.5768, 0.6364], ["O", "4e", 0.1132, 0.2144, 0.0182], ["O", "4e", 0.1925, 0.0118, 0.3787], ["O", "4e", 0.2205, 0.2323, 0.7261], ["O", "4e", 0.2203, 0.0553, 0.8951], ["O", "4e", 0.2324, 0.5933, 0.0977], ["O", "4e", 0.3416, 0.2339, 0.5533]], "relaxed_in": "r²SCAN+U+rVV10 (U = 2.5 eV on Fe)", "before_relaxation": {"source": "a measured one from the Crystallography Open Database", "space_group": "P2_1/c", "cell": {"a": 13.153, "b": 6.595, "c": 14.145, "beta": 108.77}, "sites": [["Fe", "4e", 0.064, 0.2047, 0.1444], ["Fe", "4e", 0.1204, 0.5008, 0.9774], ["Te", "4e", 0.1103, 0.6912, 0.2158], ["Te", "4e", 0.2024, 0.5148, 0.5217], ["Te", "4e", 0.2881, 0.2056, 0.3611], ["Te", "4e", 0.3697, 0.0289, 0.6453], ["Cl", "4e", 0.3825, 0.6378, 0.7805], ["Cl", "4e", 0.4349, 0.7047, 0.052], ["O", "4e", 0.0142, 0.2472, 0.2557], ["O", "4e", 0.0381, 0.5133, 0.1038], ["O", "4e", 0.0919, 0.6999, 0.4477], ["O", "4e", 0.0998, 0.578, 0.6366], ["O", "4e", 0.1139, 0.2157, 0.0191], ["O", "4e", 0.192, 0.0148, 0.3797], ["O", "4e", 0.2162, 0.2322, 0.7267], ["O", "4e", 0.2194, 0.0533, 0.8947], ["O", "4e", 0.233, 0.5926, 0.0959], ["O", "4e", 0.3446, 0.2355, 0.5534]]}}, "notes_on_the_results": {"notes": ["Its formula gives only the ratio of its atoms. Judged by their distances, some form TeO3, Te2O5 and TeClO2 groups.", "Through its 6 O, Fe1 shares edges with 2 Fe and 1 Te, and corners with 5 Te. Through its 6 O, Fe2 shares edges with 3 Fe, and corners with 6 Te. Through its 0 to 3 Cl and 2 to 4 O, each Te shares an edge with 0 to 1 Fe, and corners with 1 to 5 Fe and 1 to 4 Te (Te–O/Cl–Te 103 to 153°).", "The relaxed crystal is itself among the listed phases, one from the Materials Project, and the Materials Project or the COD lists a sample in its space group.", "Occupations of the d shells' natural orbitals, out of 1 for each spin, with U = 2.5 eV on Fe: Fe1, majority 1.00 × 2, 0.99 × 3 and minority 0.25, 0.24, 0.10, 0.09, 0.08; Fe2, majority 1.00 × 2, 0.99 × 3 and minority 0.25, 0.22, 0.12, 0.09, 0.08."]}, "run_times": {"relaxation_and_ground_state": ["The learned potential PET-OMat, first guess at the structure, which DFT may not use (72 atoms): 23 s on 4 vCPUs (AMD EPYC).", "Our DFT code, r²SCAN+U+rVV10 single point, 59 runs: from 28 s (72 atoms, 12 k-points, spin-polarised, light settings) to 2.9 min (144 atoms, 6 k-points, spin-polarised, light settings) on 16 vCPUs, summing to 71 min.", "Our DFT code, r²SCAN+U+rVV10 relaxation, 7 runs (spin-polarised): from 82 s (72 atoms, 36 k-points, 2 steps) to 18 min (144 atoms, 24 k-points, 2 steps) on 16 vCPUs (Intel Xeon), summing to 33 min.", "Our DFT code, r²SCAN+U+rVV10 single point with band energies, 3 runs (144 atoms, spin-polarised): from 4.7 min (4 k-points, bands at 10 k-points) to 13 min (24 k-points, bands at 22 k-points) on 16 vCPUs (Intel Xeon), summing to 29 min.", "Our DFT code, r²SCAN+U+rVV10+SOC single point with band energies (144 atoms, 4 k-points, bands at 10 k-points): 21 min on 16 vCPUs (Intel Xeon).", "Together these used 41 vCPU-hours."]}}